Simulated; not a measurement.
{"formula": "CoHf6N4", "space_group": "Cmcm", "property": "magnetocrystalline anisotropy and orbital moments", "method": {"name": "r²SCAN with spin–orbit coupling, in the projected form, by second variation, summed by tetrahedra", "program": "dft", "known_error": "On 20 ferromagnetic metals in our tests, given their measured structures and orders, it had the measured easy direction for 16 and the anisotropy constant within a factor of two for 10, but another order can reverse its sign. r²SCAN has no unique form for spins that can tilt. On 60 random magnets with small cells, in the DFT code but with smearing, older PAW data and coarser k-meshes, the spin–orbit part in its multicollinear form, which we trust less, differed from the projected form's by a median of 21%, and had the other sign for 6. In the projected form, second variation came within 10% of self-consistent runs for 56 of the 58 of those that had both."}, "notes": ["With so heavy an element, second variation can be a third off a self-consistent result.", "The anisotropy is for 0 K, and includes the dipolar energy. We haven't tested the orbital moments against measurements.", "An element's sites are numbered as they come in the structure.", "The remaining notes are on the crystal's structure and ground state.", "r²SCAN can give a metal moments that are too large, or that the real one lacks, and can choose the wrong order."], "values": {"anisotropy_constant_MJ_per_m3": 0.11, "anisotropy_energy_meV_per_magnetic_atom": 0.1, "easy_axis": "c", "hard_axis": "b", "direction_is_clear_of_the_k_point_error": false, "orbital_moments_μB": {"spins along c": {"Co": 0.049, "Hf2": -0.004}, "spins along a": {"Co": 0.042, "Hf2": -0.004}}}, "structure": {"cell": {"a": 3.22, "b": 10.815, "c": 16.854}, "sites": [["Co", "4c", 0, 0.16, 0.25], ["Hf", "4a", 0, 0, 0], ["Hf", "4c", 0, 0.8414, 0.25], ["Hf", "8f", 0, 0.2738, 0.0824], ["Hf", "8f", 0, 0.4571, 0.6562], ["N", "8f", 0, 0.0934, 0.6194], ["N", "8f", 0, 0.3624, 0.5383]], "relaxed_in": "r²SCAN", "starting_structure": "a calculated one from the Alexandria database"}, "ground_state": {"method": "r²SCAN", "program": "dft", "energy_above_hull_meV_per_atom": 1, "magnetic_order": "antiferromagnetic"}, "notes_on_the_results": {"notes": ["In the calculated order, spins are parallel out to 7.25 Å, and opposed in all of the Co–Co pairs at 8.80 Å and in all at 9.11 Å. The real crystal's pattern can be another.", "Spin–orbit coupling is added to the collinear state by second variation. In r²SCAN the spin moments within atomic spheres are Co ±0.84 μB.", "The easiest direction comes out as c. Spins along a cost 0.102 meV per magnetic atom more, and along b, the hardest, 0.126. The barrier between the first two is K = 0.112 MJ/m³, to within about 0.063 from the k-points and how they are summed. K is too near its error, so which direction is easier isn't settled.", "In meV per magnetic atom, the energy along a less that along c is made of +0.107 from spin–orbit coupling in second variation with smearing, −0.002 from removing the smearing and −0.004 from the dipolar fields between the atoms (without a sample's shape). Half the change in each element's spin–orbit energy is Co −0.008, Hf +0.101, N +0.000. That splits what two elements cause together equally between them, and would add up to the first part if second order were exact.", "Orbital moments are means over a site's atoms, projected on orthogonalised (Löwdin) atomic orbitals, in second variation, and positive where parallel to the atom's spin.", "The dipolar part is summed over the spin density of the run without spin–orbit coupling. It leaves out each atom's field on itself, taking an atom to be all the points that lie nearest to it. With touching spheres as the atoms, it would be −0.003 meV per magnetic atom, in place of −0.004.", "In its projected form, r²SCAN sees the spin density only along the direction that is being tested, so a tilt of the spins away from that direction has no exchange field.", "The finest k-mesh has 4,320 points. The directions' energies are summed on it by tetrahedra, which have no smearing but converge more slowly with the k-mesh. The density, the spin and orbital moments and the elements' shares have a Gaussian smearing of 0.1 eV. The PAW data and the cutoff, of 561 eV, are the defaults of the DFT code."]}, "run_times": {"this_property": ["r²SCAN single point (22 atoms, 160 k-points, spin-polarised): 47 s on 16 vCPUs (Intel Xeon).", "NumPy and SciPy, dipolar sum over the spin density: 6 s on 16 vCPUs (Intel Xeon).", "r²SCAN single point with force-theorem magnetic anisotropy, continued from the converged state, 2 runs (22 atoms, 160 k-points, spin-polarised): 7.5 min (1,280-point k-mesh for the non-self-consistent bands) and 19 min (4,320-point k-mesh for the non-self-consistent bands) on 16 vCPUs (Intel Xeon).", "Together these used 7.3 vCPU-hours."]}}